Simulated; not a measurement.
{"formula": "Pt3Rh2Se10", "space_group": "P-3m1", "property": "relaxed structure and formation energy", "method": {"name": "r²SCAN+rVV10", "program": "dft", "known_error": "On layered crystals in our tests, it missed measured formation enthalpies by 0.08 eV per atom and volumes by 1.9% on average. Its competing phases and elements may have used any of our builds. Put on one zero, their energies agreed within 0.13 meV per atom in nine of ten, but about one magnetic run in fifty ended in another state."}, "notes": ["The values with spin–orbit coupling rest on a further run, with no atom moved. All the others leave it out.", "The hull is built from a list of measured and predicted phases of these elements, in the same method. Most of those were relaxed by a learned potential and then loosely by DFT, which in a few left the potential's cell as it was.", "In our tests the cohesive energies of 22 transition metals missed by 0.4 eV per atom on average, and a compound carries its elements' errors in proportion.", "The states at the Fermi level are averaged over about 0.1 eV.", "A label such as Pt1 counts that element's sites, in the structure's order.", "The formation energy is relative to fcc Pt, fcc Rh and trigonal Se.", "Our list of phases has no other structure of this formula, so none was compared."], "values": {"formation_energy_eV_per_atom": -0.448, "energy_above_hull_meV_per_atom": 27, "cohesive_energy_eV_per_atom": 4.25, "band_gap_eV": 0.0, "states_at_fermi_level_per_eV_per_atom": 0.3, "unenhanced_sommerfeld_coefficient_mJ_per_K2_per_mol_of_atoms": 0.7, "density_g_per_cm3": 8.64, "volume_Å3_per_atom": 20.25, "magnetic_order": "none", "formation_energy_with_spin_orbit_eV_per_atom": -0.444, "band_gap_with_spin_orbit_eV": 0.0, "states_at_fermi_level_with_spin_orbit_per_eV_per_atom": 0.28, "dimensions_of_bonding": 2, "is_polar": false, "nearest_neighbours_Å": {"Rh–Se": 2.47, "Pt–Se": 2.51}, "neighbours": {"Pt1 and Pt2": "6 Se at 2.51 Å [PtSe₆ octahedron, angles 85 to 95°]", "Rh": "6 Se (3 at 2.47 and 3 at 2.50 Å) [RhSe₆ octahedron, angles 83 to 97°]", "Se1, Se2 and Se5": "3 Pt at 2.51 Å", "Se3 and Se4": "3 Rh at 2.47 to 2.50 Å"}, "shortest_distances_of_other_pairs_Å": {"Pt–Pt": 3.71, "Rh–Rh": 3.71}, "lowest_mixture_of_other_formulas": [{"formula": "PtSe2", "space_group": "P-3m1", "share_of_atoms": 0.6, "formation_energy_eV_per_atom": -0.443, "structure_is_from": "the Materials Project"}, {"formula": "RhSe2", "space_group": "Pnma", "share_of_atoms": 0.4, "formation_energy_eV_per_atom": -0.525, "structure_is_from": "the Materials Project"}], "energy_above_that_mixture_meV_per_atom": 27}, "structure": {"cell": {"a": 3.709, "c": 25.496}, "sites": [["Pt", "1a", 0, 0, 0], ["Pt", "2c", 0, 0, 0.2068], ["Rh", "2c", 0, 0, 0.4021], ["Se", "2d", "1/3", "2/3", 0.0513], ["Se", "2d", "1/3", "2/3", 0.2583], ["Se", "2d", "1/3", "2/3", 0.4524], ["Se", "2d", "1/3", "2/3", 0.6465], ["Se", "2d", "1/3", "2/3", 0.8444]], "relaxed_in": "r²SCAN+rVV10", "before_relaxation": {"source": "a calculated one from the Materials Project", "space_group": "P-3m1", "cell": {"a": 3.77, "c": 25.529}, "sites": [["Pt", "1a", 0, 0, 0], ["Pt", "2c", 0, 0, 0.2002], ["Rh", "2c", 0, 0, 0.3995], ["Se", "2d", "1/3", "2/3", 0.0508], ["Se", "2d", "1/3", "2/3", 0.2514], ["Se", "2d", "1/3", "2/3", 0.4496], ["Se", "2d", "1/3", "2/3", 0.649], ["Se", "2d", "1/3", "2/3", 0.8506]]}}, "notes_on_the_results": {"notes": ["DFT reaches this structure both by itself and after a learned potential has taken the relaxation's first steps. No distortion of lower symmetry was looked for, except any that an order of spins or orbitals brings, so the crystal may be unstable against one.", "Through its 6 Se, each Pt shares edges with 6 Pt. Through its 6 Se, Rh shares edges with 6 Rh.", "The strongest bonds, judged by their lengths, form layers, and the shortest contact between those is Se–Se at 3.24 Å.", "No lower state came from starting with parallel or opposed spins.", "Its electrons could fill whole bands, but these overlap the next by at least 1.25 eV."]}, "run_times": {"relaxation_and_ground_state": ["The learned potential PET-MAD, first guess at the structure, which DFT may not use (15 atoms): 16 s on 4 vCPUs (AMD EPYC).", "r²SCAN+rVV10 single point, 11 runs: from 15 s (15 atoms, 200 k-points, light settings) to 4.0 min (30 atoms, 100 k-points, spin-polarised, light settings) on 4 vCPUs, summing to 11 min.", "r²SCAN+rVV10 relaxation, 4 runs (15 atoms): from 31 s (98 k-points, 5 steps) to 89 s (144 k-points, 7 steps) on 4 vCPUs (Intel Xeon), summing to 4.0 min.", "r²SCAN+rVV10 single point with band energies (15 atoms, 225 k-points, bands at 109 k-points): 1.8 min on 4 vCPUs (Intel Xeon).", "r²SCAN+rVV10 single point with density of states (15 atoms, 144 k-points, 1,152-point k-mesh for the density of states): 89 s on 4 vCPUs (Intel Xeon).", "r²SCAN+rVV10+SOC single point with density of states (15 atoms, 144 k-points, 1,152-point k-mesh for the density of states): 52 s on 16 vCPUs (AMD EPYC).", "Together these used 87 vCPU-minutes."]}}